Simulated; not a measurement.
{"formula": "RbLiPr2S4", "space_group": "Cmcm", "property": "band gap", "method": {"name": "HSE06, without phonons or spin–orbit coupling", "program": "our DFT code", "known_error": "In our tests on six semiconductors with 4f electrons in the core, HSE06's gap was narrower than the measured one, mostly an edge of absorption, by 0.35 eV on average and by up to 0.6."}, "notes": ["HSE06's band edges were sought on its k-mesh, at points where the ground state's bands lie at or near their edges, and where its own levels pointed to a narrower gap. So a place that symmetry doesn't fix is usually taken from those bands, and is only rough.", "Real 4f levels can lie within the gap, and absorb light below it.", "Coordinates of k are in the reciprocal axes of the conventional cell.", "The remaining notes are on the crystal's structure and ground state.", "Pr is calculated as trivalent, with its 4f electrons held in the core, so their moment and levels are left out. Its PAW file is pslibrary's, regenerated with an added f projector that was set by agreement with VASP."], "values": {"band_gap_eV": 2.61, "gap_type": "indirect", "valence_top_at": "Γ", "conduction_bottom_at": "zone-boundary point k = (0, 1, 0)", "least_direct_gap_eV": 2.65, "least_direct_gap_at": "near k = (0, 1, 0.22)"}, "structure": {"cell": {"a": 4.185, "b": 13.985, "c": 14.341}, "sites": [["Rb", "4c", 0, 0.1062, 0.25], ["Li", "4c", 0, 0.8329, 0.25], ["Pr", "8f", 0, 0.3661, 0.06], ["S", "4a", 0, 0, 0], ["S", "4c", 0, 0.4209, 0.25], ["S", "8f", 0, 0.2611, 0.6102]], "relaxed_in": "r²SCAN+rVV10", "starting_structure": "a calculated one from the Alexandria database"}, "ground_state": {"method": "r²SCAN+rVV10", "program": "our DFT code", "energy_above_hull_meV_per_atom": 0, "band_gap_eV": 2.04, "magnetic_order_without_4f_moments": "none"}, "run_times": {"this_property": ["Our DFT code, HSE06 single point with band energies (16 atoms, 24 k-points, bands at 5 k-points): 2.5 min on 16 vCPUs (Intel Xeon)."]}}